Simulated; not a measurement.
{"formula": "LaWO4Cl", "space_group": "Pnma", "property": "electric field gradients and quadrupole couplings", "method": {"name": "r²SCAN", "program": "dft", "known_error": "In our tests on 74 crystals, 83 quadrupole couplings of various elements lay typically 10% from the measured ones, and within 25% four times in five, though small ones can be far off."}, "notes": ["The gradients are for atoms at rest. Vzz is the tensor's principal value of largest size. A coupling is the size of eQVzz/h, for the isotope's tabulated quadrupole moment Q (Stone, IAEA, INDC(NDS)-0833, 2021). A site's number counts its element's sites in the structure's order.", "Spin–orbit coupling is left out, which can move the gradients at and beside W. In our tests it moved some heavy elements' by next to nothing, and Bi's in Bi₂Se₃ by over half.", "We haven't compared a gradient at W with measurement, so the known error doesn't cover it.", "The remaining notes are on the crystal's structure and ground state.", "A real form can lie above another if it is made at high pressure or temperature. DFT can also misrank two forms, as r²SCAN puts rutile above anatase, and hcp Co above bcc.", "In a wide-gap oxide of Ti, V, Nb, Ta, Mo or W, the gap in r²SCAN is typically 0 to 15% below the measured edge of absorption, by our tests."], "caution": "Some of these results are doubtful; see the notes after them.", "values": {"sites": {"La": {"Vzz_1e21_V_per_m2": -16.3, "asymmetry": 0.83, "isotope": "139La", "quadrupole_coupling_size_MHz": 81.2, "highest_NQR_line_MHz": 16.1}, "W": {"Vzz_1e21_V_per_m2": 15.2, "asymmetry": 0.5}, "O1": {"Vzz_1e21_V_per_m2": 2.54, "asymmetry": 0.33, "isotope": "17O", "quadrupole_coupling_size_MHz": 1.57, "highest_NQR_line_MHz": 0.462}, "O2": {"Vzz_1e21_V_per_m2": -2.75, "asymmetry": 0.67, "isotope": "17O", "quadrupole_coupling_size_MHz": 1.7, "highest_NQR_line_MHz": 0.476}, "O3": {"Vzz_1e21_V_per_m2": 3.26, "asymmetry": 0.4, "isotope": "17O", "quadrupole_coupling_size_MHz": 2.02, "highest_NQR_line_MHz": 0.588}, "Cl": {"Vzz_1e21_V_per_m2": 0.68, "asymmetry": 0.78, "Vzz_axis": "at 30° to its shortest bond (to La)", "isotope": "35Cl", "quadrupole_coupling_size_MHz": 1.34, "highest_NQR_line_MHz": 0.735}}}, "structure": {"cell": {"a": 19.218, "b": 5.809, "c": 4.014}, "sites": [["La", "4c", 0.1025, 0.25, 0.2472], ["W", "4c", 0.3193, 0.25, 0.1816], ["O", "4c", 0.2285, 0.25, 0.257], ["O", "4c", 0.3233, 0.25, 0.7399], ["O", "8d", 0.1341, 0.0176, 0.7516], ["Cl", "4c", 0.4845, 0.25, 0.7523]], "relaxed_in": "r²SCAN", "starting_structure": "a calculated one from the Materials Project"}, "ground_state": {"method": "r²SCAN", "program": "dft", "energy_above_hull_meV_per_atom": 11, "magnetic_order": "none"}, "notes_on_the_results": {"notes": ["By Löwdin's projections, Cl's p orbital along the axis of Vzz holds 1.81 electrons, and the two across it 1.84 each on average. These counts move charge from anions to cations, so they compare only between sites with like neighbours, and to about 0.03 electron. In our tests an imbalance of under 0.2 electron followed the gradient poorly.", "Where the asymmetry is near 1, Vzz's sign and axis say little.", "The remaining notes are on the crystal's structure and ground state.", "The crystal lies 11 meV per atom above another structure of this formula, one built by analogy with a form of LaMoO₄Cl, in space group P2_1/c."]}, "run_times": {"this_property": ["r²SCAN single point with electric field gradients (28 atoms, 80 k-points): 16 s on 16 vCPUs (AMD EPYC).", "r²SCAN single point (28 atoms, 80 k-points): 18 s on 16 vCPUs (AMD EPYC).", "Together these used 9.1 vCPU-minutes."]}}